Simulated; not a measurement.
{"formula": "Ag6SnBi", "space_group": "Pmm2", "property": "electric field gradients and quadrupole couplings", "method": {"name": "r²SCAN", "program": "dft", "known_error": "In our tests on 74 crystals, 83 quadrupole couplings of various elements lay typically 10% from the measured ones, and within 25% four times in five, though small ones can be far off."}, "notes": ["The gradients are for atoms at rest. Vzz is the tensor's principal value of largest size. A coupling is the size of eQVzz/h, for the isotope's tabulated quadrupole moment Q (Stone, IAEA, INDC(NDS)-0833, 2021, and for Bi arXiv:2503.19488). A site's number counts its element's sites in the structure's order. The gradients are calculated with harder PAW data than usual, which can change the gradients at elements other than Bi by about a tenth.", "Spin–orbit coupling is left out, which can move the gradients at and beside Sn and Bi. In our tests it moved some heavy elements' by next to nothing, and Bi's in Bi₂Se₃ by over half.", "The remaining notes are on the crystal's structure and ground state.", "r²SCAN puts grey tin, the reference for Sn, about 0.1 eV per atom too far below white tin, the metal (against the real difference in Mehl et al., arXiv:2010.07168). So a metal's formation energy can be about 0.1 eV too high for each Sn atom, as our fit to measured intermetallics also finds, with a wide scatter. That changes its energy above the hull only where elemental Sn is a competing phase."], "caution": "Some of these results are doubtful; see the notes after them.", "values": {"sites": {"Ag1": {"Vzz_1e21_V_per_m2": -2.2, "asymmetry": 0.47}, "Ag2": {"Vzz_1e21_V_per_m2": -1.47, "asymmetry": 0.06}, "Ag3": {"Vzz_1e21_V_per_m2": 2.53, "asymmetry": 0.27}, "Ag4": {"Vzz_1e21_V_per_m2": -2.19, "asymmetry": 0.62}, "Sn": {"Vzz_1e21_V_per_m2": 1.24, "asymmetry": 0.21}, "Bi": {"Vzz_1e21_V_per_m2": -9.59, "asymmetry": 0.27, "Vzz_axis": "along a", "isotope": "209Bi", "quadrupole_coupling_size_MHz": 97.8, "highest_NQR_line_MHz": 16.2}}}, "structure": {"cell": {"a": 4.802, "b": 6.143, "c": 5.344}, "sites": [["Ag", "1a", 0, 0, 0], ["Ag", "1d", 0.5, 0.5, 0.3754], ["Ag", "2g", 0, 0.2619, 0.5498], ["Ag", "2h", 0.5, 0.2603, 0.8637], ["Sn", "1b", 0, 0.5, 0.048], ["Bi", "1c", 0.5, 0, 0.37]], "relaxed_in": "r²SCAN", "starting_structure": "a calculated one, made by putting other elements into a structure from the Materials Project or the Crystallography Open Database and relaxing it with the learned potential PET-OMat"}, "ground_state": {"method": "r²SCAN", "program": "dft", "energy_above_hull_meV_per_atom": 50, "magnetic_order": "none"}, "notes_on_the_results": {"notes": ["By Löwdin's projections, Bi's p orbital along the axis of Vzz holds 1.30 electrons, and the two across it 1.25 each on average. These counts move charge from anions to cations, so they compare only between sites with like neighbours, and to about 0.03 electron. In our tests an imbalance of under 0.2 electron followed the gradient poorly.", "At Ag1, Ag2, Ag3, Ag4 and Sn, a coarser mesh of k-points may change the gradient by up to a quarter, or by 0.04 × 10²¹ V/m² where it is small."]}, "run_times": {"this_property": ["r²SCAN single point with electric field gradients, 2 runs (8 atoms, 800 eV cutoff): 46 s (1,260 k-points) and 94 s (2,574 k-points) on 16 vCPUs (AMD EPYC).", "r²SCAN single point (8 atoms, 560 k-points): 38 s on 4 vCPUs (AMD EPYC).", "Together these used 40 vCPU-minutes."]}}